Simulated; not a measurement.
{"formula": "Sc2CoRh", "space_group": "P4/mmm", "property": "magnetic moments under pressure", "method": {"name": "r²SCAN, from cells of slightly less and more volume with the shape and atoms relaxed, at 0 K", "program": "dft", "known_error": "In our tests of r²SCAN on three strongly magnetic metals, the net moment's fall with pressure was within 12% of the measured one in two of them, but three times too small in YFe₂, and in 29 crystals whose d ln m/d ln V was 1 or more, another meta-GGA found no magnetic order in half, and typically differed by a factor of two in the rest."}, "notes": ["The remaining notes are on the crystal's structure and ground state.", "r²SCAN can give a metal moments that are too large, or that the real one lacks, and can choose the wrong order."], "caution": "The crystal's structure or ground state is in some doubt; see the notes after the results.", "values": {"log_moment_slope_with_log_volume": 2.1, "hydrostatic_bulk_modulus_GPa": 123}, "structure": {"cell": {"a": 3.168, "c": 6.388}, "sites": [["Sc", "2g", 0, 0, 0.2435], ["Co", "1c", 0.5, 0.5, 0], ["Rh", "1d", 0.5, 0.5, 0.5]], "relaxed_in": "r²SCAN", "starting_structure": "a calculated one from the Alexandria database"}, "ground_state": {"method": "r²SCAN", "program": "dft", "energy_above_hull_meV_per_atom": 0, "magnetic_order": "ferromagnetic"}, "notes_on_the_results": {"notes": ["With 2% less and more volume (steps of 0.02 in ln V), and the shape and atoms relaxed, in the same magnetic order, the pressure changes by +2.57 and −2.36 GPa, which is a bulk modulus of 123 GPa. Each 1% of volume changes a by 0.33% and c by 0.34%.", "The integral of the spin density's size, which is 0.58 μB per atom, changes by −4.26% when squeezed and by +4.14% when stretched, so d ln m/d ln V is 2.10. The net moment changes by +0.007 and −0.008 μB per formula unit.", "The remaining notes are on the crystal's structure and ground state.", "Learned potentials relaxed some other structures of this formula and put them higher, and DFT didn't calculate them, so one may still be lower."]}, "run_times": {"this_property": ["r²SCAN relaxation in a fixed cell, 5 runs (4 atoms, 3,150 k-points, spin-polarised): from 16 s (1 step) to 30 s (3 steps) on 16 vCPUs (Intel Xeon), summing to 1.8 min."]}}